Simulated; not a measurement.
{"formula": "La2Ga2Sn", "space_group": "P4/mbm", "property": "optical response and colour of a metal", "method": {"name": "r²SCAN", "program": "dft", "known_error": "In our tests on 21 metals, its reflectance near 633 nm missed the measured one by 4 percentage points in the median, but by 19 to 28 in copper, TiN and AuAl₂, and in an earlier test by 38 in VN."}, "notes": ["The spectrum is that of independent particles, without local fields or spin–orbit coupling. The free electrons' damping isn't calculated, but taken as 0.1 eV. The transitions between bands are smeared by 0.1 eV, and their lifetimes, which would smooth peaks and dips, are left out.", "A reflectance is a flat surface's at normal incidence, and the colour is that of its mirror reflection in daylight. They and ε are means over polarisations. The film is free-standing and has that mean ε, and the sunlight is AM1.5G. The sphere is far smaller than the wavelength, and a value for a range is a mean over photon energy.", "r²SCAN misplaces the f levels of La, so the transitions from or to them are unreliable.", "The lowest plasmon is taken as the first energy at which ε₁ rises through zero with an ε₂ under 2, or under 5 if that zero is sharp. The strongest peak of energy loss can lie far higher. Over 8 eV ε₁ often grazes zero, so the plasmon can be many eV wide, and another zero could have counted. Its energy hasn't been tested against measurement."], "values": {"unscreened_plasma_energy_of_free_electrons_eV": 2.38, "least_unscreened_plasma_energy_over_polarisations_eV": 1.88, "polarisation_of_plasmon_and_onset": "across c", "lowest_plasmon_eV": 12.71, "interband_onset_eV": null, "reflectance_percent": {"450 nm": 55, "550 nm": 57, "633 nm": 59, "650 nm": 58}, "permittivity_at_633_nm": {"ε1": -2.4, "ε2": 27}, "interband_ε2": {"0.5 eV": 56, "0.75 eV": 45, "1 eV": 50, "1.25 eV": 36, "1.5 eV": 28, "2 eV": 26, "3 eV": 15, "5 eV": 7.4}, "plasmonic_quality_−ε1/ε2_at_633_nm": 0.09, "colour_CIELAB": {"L*": 80, "a*": 1, "b*": 2, "C*": 2}, "sunlight_absorbed_by_an_opaque_piece_percent": 41, "daylight_through_a_10_nm_film_percent": 20, "width_of_hyperbolic_range_eV": 0.0, "absorption_of_a_small_sphere_in_water_um2_per_um3": {"400 to 700 nm": 14, "700 to 1350 nm": 4.5}, "mean_interband_ε2_from_800_to_2500_nm": 42}, "structure": {"cell": {"a": 7.487, "c": 4.709}, "sites": [["La", "4g", 0.1742, 0.6742, 0], ["Ga", "4h", 0.379, 0.879, 0.5], ["Sn", "2b", 0, 0, 0.5]], "relaxed_in": "r²SCAN", "starting_structure": "a calculated one from the Alexandria database"}, "ground_state": {"method": "r²SCAN", "program": "dft", "energy_above_hull_meV_per_atom": 99, "magnetic_order": "none"}, "notes_on_the_results": {"notes": ["The free electrons' plasma energy is 2.38 eV (2.6 across c and 1.9 along c). The plasmon is given for light polarised across c, where the crystal conducts best. That polarisation's ε₁ first rises through zero at 0.27 eV, but with an ε₂ of 93 that is too damped to count as a plasmon. The lowest zero that is sharp, or has little loss, is the plasmon at 12.71 eV.", "For light polarised across c, the ε₂ of the transitions between bands is already over 1 at 0.3 eV, the lowest energy that is looked at, so no onset is given. A clear window, in which it stays under 1 just above the plasmon, is looked for only where the plasmon lies under 5 eV.", "At 633 nm, by axis, ε is −4.3 + 32i across c and 1.3 + 17i along c. Depending on the polarisation, it reflects 63% across c and 50% along c, a contrast of 14 points by the unrounded values.", "The absorption of a small sphere of it in water has no strong, clear peak between 0.5 and 5 eV, but rises to 73 μm² per μm³ by 5 eV. The sphere's plasmon needs ε₁ near −3.5 and a small ε₂.", "From 3.40 eV to 4.83 eV, ε₁ is negative for one polarisation and positive for another, and that is the widest of several such stretches. But to count as hyperbolic it has to be larger in size than ε₂ in both, and no such range is 0.05 eV wide. Within that stretch it comes nearest at 4.44 eV, where ε is −5.1 + 8.7i across c and 2.8 + 8.8i along c."]}, "run_times": {"this_property": ["r²SCAN single point with independent-particle optics (10 atoms, 216 k-points, 185 bands, k·p interpolation between the k-points): 2.9 min on 4 vCPUs (Intel Xeon)."]}}